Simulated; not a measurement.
{"material": "amorphous SiO₂/largely crystalline HfO₂ with an oxide layer of 50% Ag and 50% Y, at 10.9×10¹⁴ cations/cm²", "family": "thinner and thicker dipole layers between amorphous silica and largely crystalline hafnia", "design": {"dopant": "Ag", "codopant": "Y", "share": 50, "cations": 12}, "added_cations_1e14_per_cm2": {"Ag": 5.44, "Y": 5.44}, "method": "Learned potentials made this structure. NEP89 quenched the two films, and PET-MAD relaxed them, and then, with every mass set to 25 u, melted the middle of the stack at 5000 K, held it at 3200 K for 4.5 ps, cooled it to 1400 K in 9 ps and then to 100 K, and relaxed it. r²SCAN at 500 eV (PAW, Γ point, dipole correction) then relaxed it for up to 12 steps, towards 0.12 eV/Å. Atoms tagged 0 stayed where the potentials put them, and those tagged 2 moved as one body. The undoped stacks' and crystalline oxides' values were calculated beforehand in the DFT code, with the same PAW files. A threshold shift is the vacuum step of a blank, which is the same stack with a layer of HfO₂, less this stack's. The blank's layer has as many cations as this one. What HSE06 adds to the blank is taken from a blank with eight. No cell was tested for whether bonds still join the silica to the hafnia.", "check_against_measurements": "At this dose the method failed its check. With La, Al and Y, mean shifts from the blank were 0.37 V off, where predicting no shift gives 0.29, though the three came out in the measured order. From the stack with no layer, which wasn't the check's zero, they were 0.20 V off. The measured values were interpolated or scaled from other doses, and the other elements and quantities are unchecked at this one. No measured shift was compared for Ag. Measured with Y alone, in other stacks: −0.14 V for 0.1 nm of its oxide, and −0.22 V for 0.7 nm (Zheng et al., IEEE Transactions on Electron Devices, 2022).", "limits": "There is no silicon channel, gate metal or fixed charge, and the layer was put at the interface by hand. The potentials have no explicit long-range electrostatics. PET-MAD's energies favour large dipoles more than r²SCAN's do, so it probably exaggerates differences between layers. The slab's free faces can set its gap. The melt's height is fixed by an assumed volume for each oxide, which the added thickness mostly repeats.", "note": "This is one small glass. Its step scatters from glass to glass by 0.6 to 1.2 V, depending on the layer, so only the mean of many is a prediction. A state's shares are as the DFT code divides it among the atoms, and another division would give other shares.", "zero_of_the_shifts": "The blank only adds HfO₂ to HfO₂, which should shift nothing, yet its vacuum step lies 0.41 ± 0.05 V from that of the stack with no layer, for an unknown cause. So the zero of these shifts is unsure by about that much, and those from the blank were mostly more negative than the measured ones.", "threshold_shift_of_all_cells_V": {"mean": -1.019, "standard_error": 0.088, "cells": 117, "mean_from_the_stack_with_no_layer": -0.579}, "r2SCAN": {"vacuum_step_hafnia_less_silica_eV": -1.44, "slab_gap_eV": 2.271, "highest_filled_state_shares": {"O": 0.45, "Si": 0.02, "Hf": 0.0, "Ag": 0.53, "Y": 0.0}, "lowest_empty_state_shares": {"O": 0.41, "Si": 0.03, "Hf": 0.03, "Ag": 0.45, "Y": 0.08}, "threshold_shift_V": -0.605, "largest_force_left_eV_per_angstrom": 0.358, "dopants": {"Ag": {"effective_coordination_number": 2.58, "oxygen_bond_angstrom": 2.219, "share_of_its_oxygens_on_Si": 0.83, "share_of_its_oxygens_on_Hf": 0.08}, "Y": {"effective_coordination_number": 5.5, "oxygen_bond_angstrom": 2.264, "share_of_its_oxygens_on_Si": 0.36, "share_of_its_oxygens_on_Hf": 0.64}}, "Si_O_Si_bridges": 41, "oxygens_on_one_Si": 14, "O_O_bonds": 0}, "structure_from_the_learned_potentials": {"cell_angstrom": [10.5, 10.5, 30.0], "elements": "O O O O Si O O Si O O O Si O O Si O O Si O O O O O O O O O O Si O Si O Si O O Si O Si O O O O Si O Si O O Si O O Si Si Si O O Si O O O O O Si Si O Si Si O Si Si Si O O O O O O O O O O Hf Hf Hf Hf Hf O Hf O O Hf Hf O O O O O O O O Hf O O O Hf Hf O Hf O O Hf Hf O Hf O O Hf O O O O O O Hf O O Hf Hf Hf O O Hf Hf Hf O Hf O O O O O O O O O O Ag O Y O O O Ag Ag O Ag Y Y O Ag O Y Y O Y O Ag O O", "tags": "010000101011000010001100101101100111011101101010101010001111111000110110212121212221211122121222221122121221111222212111122112112111222211111221111111111111111111111111", "positions_angstrom": [[1.927, 1.31, 7.706], [9.124, 6.496, 11.81], [3.949, 4.829, 5.934], [0.362, 1.265, 5.585], [1.901, 1.433, 6.073], [4.692, 8.739, 5.45], [6.844, 6.285, 15.396], [2.369, 4.428, 6.064], [0.788, 0.522, 14.47], [0.579, 6.617, 7.508], [2.224, 6.938, 13.101], [6.338, 4.764, 15.652], [9.398, 4.539, 7.285], [5.057, 4.369, 8.135], [8.849, 8.543, 6.13], [2.846, 0.21, 5.558], [0.224, 9.435, 12.066], [0.757, 1.27, 8.822], [10.086, 7.746, 5.409], [2.122, 8.178, 5.929], [5.62, 2.559, 10.216], [0.222, 5.191, 9.665], [7.41, 8.107, 5.497], [7.438, 3.297, 8.511], [3.244, 1.483, 10.705], [5.612, 6.641, 6.744], [5.148, 7.815, 9.515], [4.032, 6.435, 11.345], [5.364, 5.053, 6.704], [0.685, 3.714, 12.272], [4.714, 10.078, 13.261], [6.166, 9.104, 7.568], [8.04, 3.655, 7.034], [3.446, 0.197, 14.173], [8.509, 6.272, 9.378], [9.0, 7.845, 9.244], [9.86, 1.13, 8.017], [0.853, 9.132, 10.609], [8.444, 0.233, 15.056], [2.274, 8.365, 10.788], [2.357, 2.89, 5.511], [1.003, 10.415, 9.667], [9.307, 5.436, 10.542], [6.804, 4.389, 6.223], [2.222, 1.043, 14.943], [1.598, 4.3, 7.52], [4.134, 8.784, 12.505], [5.981, 8.136, 6.261], [5.306, 0.636, 12.178], [1.528, 5.65, 5.31], [4.79, 1.193, 10.667], [9.491, 1.085, 6.43], [6.072, 3.813, 9.305], [8.904, 10.156, 5.978], [3.611, 9.394, 7.756], [0.962, 7.053, 5.991], [7.538, 3.659, 15.422], [8.935, 3.93, 10.983], [8.143, 8.624, 10.397], [0.424, 2.419, 9.937], [6.092, 5.194, 10.217], [8.04, 7.798, 11.82], [5.504, 6.664, 10.62], [8.875, 8.168, 7.704], [4.966, 9.235, 8.647], [0.256, 5.11, 8.023], [6.525, 7.198, 11.78], [10.175, 2.857, 11.356], [3.306, 9.262, 6.157], [3.109, 7.68, 11.972], [5.177, 10.499, 9.608], [8.444, 2.309, 6.21], [2.604, 6.618, 24.628], [2.626, 0.252, 20.906], [2.6, 1.369, 24.631], [1.073, 3.023, 18.951], [6.102, 9.058, 24.687], [9.66, 5.578, 20.887], [4.349, 1.409, 22.677], [5.79, 4.369, 17.178], [9.603, 5.247, 23.157], [4.352, 2.662, 24.261], [0.854, 7.911, 24.259], [7.846, 1.736, 20.45], [7.851, 7.911, 24.258], [9.577, 2.762, 20.592], [0.832, 6.885, 20.57], [9.558, 0.302, 21.061], [7.852, 1.411, 22.676], [0.853, 2.661, 24.26], [0.85, 1.698, 20.533], [2.603, 9.059, 24.69], [8.036, 8.278, 19.068], [0.854, 4.132, 22.871], [0.848, 1.41, 22.675], [2.603, 3.81, 24.688], [9.601, 6.615, 24.629], [7.85, 6.661, 22.674], [7.757, 5.529, 19.03], [2.409, 9.517, 19.018], [6.101, 6.618, 24.629], [9.603, 3.807, 24.682], [1.176, 5.684, 18.969], [2.605, 10.497, 23.162], [9.652, 0.064, 13.407], [6.102, 1.369, 24.631], [6.102, 5.248, 23.158], [2.661, 2.774, 20.96], [9.648, 8.083, 20.981], [7.892, 6.836, 20.535], [2.622, 4.174, 19.535], [7.852, 9.384, 22.871], [6.102, 10.498, 23.161], [9.603, 9.055, 24.682], [6.103, 3.809, 24.686], [6.348, 9.523, 19.089], [4.35, 6.659, 22.672], [9.735, 7.911, 15.821], [5.885, 7.988, 20.307], [4.351, 10.377, 18.892], [6.126, 5.529, 21.024], [4.352, 4.132, 22.871], [4.352, 7.91, 24.259], [0.749, 0.245, 19.064], [7.761, 2.91, 18.612], [7.853, 2.662, 24.259], [9.588, 9.5, 19.542], [6.152, 4.289, 19.167], [4.352, 9.382, 22.872], [2.556, 5.535, 21.105], [4.328, 1.488, 20.466], [4.347, 6.76, 20.626], [9.604, 10.497, 23.159], [0.856, 9.384, 22.872], [2.603, 5.247, 23.158], [7.852, 4.134, 22.87], [5.547, 1.362, 16.412], [6.049, 2.781, 20.578], [6.12, 0.266, 20.889], [10.368, 5.069, 16.797], [4.963, 4.286, 14.881], [9.603, 1.365, 24.632], [0.851, 6.658, 22.674], [4.293, 5.437, 19.144], [0.568, 8.225, 18.883], [0.399, 7.52, 14.064], [6.273, 9.121, 17.144], [4.112, 2.87, 16.48], [2.696, 0.914, 16.496], [4.088, 2.844, 18.801], [2.485, 2.649, 14.692], [2.608, 2.519, 12.388], [3.493, 5.474, 14.004], [5.66, 9.527, 14.449], [1.045, 3.917, 15.569], [4.407, 9.914, 16.332], [9.68, 4.292, 18.882], [7.988, 0.323, 18.913], [9.095, 5.426, 14.937], [0.008, 8.042, 9.751], [7.55, 8.474, 15.331], [0.852, 7.073, 17.033], [2.725, 8.001, 20.324], [7.601, 1.758, 16.466], [9.532, 1.6, 12.186], [2.228, 4.917, 11.111], [2.729, 8.58, 17.279], [8.317, 8.725, 13.118]]}, "structure_after_r2SCAN": {"cell_angstrom": [10.5, 10.5, 30.0], "elements": "O O O O Si O O Si O O O Si O O Si O O Si O O O O O O O O O O Si O Si O Si O O Si O Si O O O O Si O Si O O Si O O Si Si Si O O Si O O O O O Si Si O Si Si O Si Si Si O O O O O O O O O O Hf Hf Hf Hf Hf O Hf O O Hf Hf O O O O O O O O Hf O O O Hf Hf O Hf O O Hf Hf O Hf O O Hf O O O O O O Hf O O Hf Hf Hf O O Hf Hf Hf O Hf O O O O O O O O O O Ag O Y O O O Ag Ag O Ag Y Y O Ag O Y Y O Y O Ag O O", "tags": "010000101011000010001100101101100111011101101010101010001111111000110110212121212221211122121222221122121221111222212111122112112111222211111221111111111111111111111111", "positions_angstrom": [[1.927, 1.31, 7.706], [9.07, 6.488, 11.728], [3.949, 4.829, 5.934], [0.362, 1.265, 5.585], [1.901, 1.433, 6.073], [4.692, 8.739, 5.45], [7.236, 6.496, 14.819], [2.369, 4.428, 6.064], [1.031, 0.69, 14.405], [0.579, 6.617, 7.508], [2.475, 7.277, 13.306], [6.778, 4.988, 15.042], [9.398, 4.539, 7.285], [5.057, 4.369, 8.135], [8.849, 8.543, 6.13], [2.846, 0.21, 5.558], [0.416, 9.387, 12.032], [0.757, 1.27, 8.822], [10.086, 7.746, 5.409], [2.122, 8.178, 5.929], [5.612, 2.624, 10.162], [0.208, 5.183, 9.661], [7.41, 8.107, 5.497], [7.438, 3.297, 8.511], [3.244, 1.528, 10.534], [5.612, 6.641, 6.744], [5.124, 7.822, 9.506], [4.043, 6.464, 11.367], [5.364, 5.053, 6.704], [0.664, 3.811, 12.196], [4.864, 10.167, 13.008], [6.166, 9.104, 7.568], [8.04, 3.655, 7.034], [3.652, 0.31, 13.982], [8.485, 6.24, 9.32], [8.983, 7.816, 9.219], [9.86, 1.13, 8.017], [0.905, 9.081, 10.537], [8.646, 0.35, 14.904], [2.276, 8.226, 10.695], [2.357, 2.89, 5.511], [1.016, 10.385, 9.627], [9.268, 5.396, 10.477], [6.804, 4.389, 6.223], [2.487, 1.169, 14.813], [1.598, 4.3, 7.52], [4.201, 8.977, 12.168], [5.981, 8.136, 6.261], [5.399, 0.796, 12.006], [1.528, 5.65, 5.31], [4.802, 1.258, 10.532], [9.491, 1.085, 6.43], [6.09, 3.859, 9.284], [8.904, 10.156, 5.978], [3.611, 9.394, 7.756], [0.962, 7.053, 5.991], [7.948, 3.858, 14.863], [8.918, 3.887, 10.942], [8.077, 8.609, 10.302], [0.466, 2.433, 9.923], [6.112, 5.235, 10.198], [8.005, 7.844, 11.75], [5.502, 6.688, 10.61], [8.875, 8.168, 7.704], [4.966, 9.235, 8.647], [0.256, 5.11, 8.023], [6.505, 7.236, 11.771], [10.191, 2.844, 11.31], [3.306, 9.262, 6.157], [3.176, 7.789, 11.945], [5.205, 10.539, 9.528], [8.444, 2.309, 6.21], [3.011, 7.153, 23.949], [2.981, 0.788, 20.213], [3.007, 1.904, 23.952], [1.475, 3.534, 18.269], [6.509, 9.593, 24.008], [10.067, 6.102, 20.204], [4.756, 1.944, 21.998], [6.2, 4.662, 16.566], [10.01, 5.782, 22.478], [4.759, 3.197, 23.582], [1.26, 8.446, 23.58], [8.266, 2.254, 19.813], [8.258, 8.446, 23.579], [9.991, 3.296, 19.948], [1.272, 7.43, 19.874], [9.931, 0.827, 20.39], [8.258, 1.946, 21.997], [1.259, 3.196, 23.58], [1.244, 2.229, 19.862], [3.01, 9.594, 24.011], [8.452, 8.766, 18.446], [1.261, 4.667, 22.192], [1.255, 1.945, 21.996], [3.009, 4.345, 24.009], [10.008, 7.15, 23.95], [8.256, 7.196, 21.995], [8.141, 6.048, 18.34], [2.744, 10.082, 18.269], [6.507, 7.153, 23.95], [10.009, 4.342, 24.003], [1.579, 6.201, 18.299], [3.011, 11.032, 22.483], [9.92, 0.014, 13.404], [6.509, 1.904, 23.952], [6.509, 5.782, 22.479], [3.05, 3.314, 20.303], [10.092, 8.613, 20.326], [8.315, 7.32, 19.877], [3.021, 4.691, 18.86], [8.259, 9.919, 22.192], [6.509, 11.033, 22.482], [10.01, 9.59, 24.003], [6.51, 4.344, 24.006], [6.73, 9.979, 18.583], [4.757, 7.194, 21.993], [10.161, 8.452, 15.162], [6.335, 8.483, 19.811], [4.768, 10.79, 18.349], [6.539, 6.023, 20.355], [4.759, 4.667, 22.192], [4.759, 8.444, 23.58], [1.075, 0.786, 18.401], [8.191, 3.418, 18.037], [8.259, 3.197, 23.58], [9.986, 10.0, 18.885], [6.563, 4.786, 18.553], [4.759, 9.917, 22.193], [2.973, 6.062, 20.422], [4.715, 1.982, 19.821], [4.728, 7.291, 19.943], [10.011, 11.032, 22.48], [1.263, 9.918, 22.193], [3.009, 5.782, 22.48], [8.258, 4.669, 22.191], [5.956, 1.588, 16.018], [6.444, 3.28, 19.939], [6.533, 0.792, 20.28], [10.753, 5.557, 16.127], [5.423, 4.435, 14.263], [10.009, 1.9, 23.952], [1.258, 7.193, 21.995], [4.717, 5.934, 18.474], [0.962, 8.754, 18.185], [0.179, 7.06, 13.32], [6.528, 9.204, 16.776], [4.584, 3.149, 15.953], [3.013, 1.051, 16.353], [4.476, 3.301, 18.186], [2.795, 2.76, 14.487], [2.81, 2.562, 12.268], [3.857, 5.756, 13.922], [5.886, 9.575, 14.081], [1.555, 4.237, 15.313], [4.822, 10.124, 15.929], [10.08, 4.82, 18.215], [8.34, 0.819, 18.246], [9.792, 4.479, 13.895], [-0.024, 8.008, 9.757], [7.888, 8.56, 15.123], [1.266, 7.564, 16.283], [3.134, 8.534, 19.635], [8.0, 2.041, 16.101], [9.698, 1.574, 12.18], [2.255, 5.036, 11.208], [3.157, 8.864, 16.718], [8.425, 8.829, 12.931]]}, "run_times": ["melt and quench of 2 cells with the learned potential PET-MAD, 64 runs (168 atoms): 2,908 to 5,626 s each on 4 vCPUs (AMD EPYC, Intel Xeon).", "r²SCAN relaxation, 120 runs (168 atoms): 112 to 866 s each on 16 vCPUs (AMD EPYC, Intel Xeon).", "HSE06 single point, 4 runs (168 atoms): 666 to 1,757 s each on 16 vCPUs (AMD EPYC, Intel Xeon)."]}